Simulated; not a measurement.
{"step": "CH3N(CH3)CH(O)CHN(CH3)CH3* → CH3N(CH2)CHCH(O)N(CH3)CH3* + H*", "face": "Co(0001)", "about": "Part of a network of reactions for the thermal atomic layer deposition of Co on itself. The slab was cut from the crystal at rev-vdW-DF2's lattice (a = 2.478, c = 4.003 Å), and is 6.0 Å thick, with its lowest 50% of atoms held. It's a magnet in rev-vdW-DF2, with up to 1.7 μB on an atom, and the learned potentials that proposed its structures take no spin. In rev-vdW-DF2's tests of this slab with Cl, CO and an adatom, a finer k-mesh than the energies' moved an energy of adsorption by up to 0.02 eV (1.2%), a wider cell (where the site was the same) by 0.01 eV (0.7%), and more held layers by 0.02 eV (0.9%), where the percentages are of those energies' mean size. r²SCAN+rVV10 makes the clean slab a stronger magnet than rev-vdW-DF2 does (1.80 μB an atom against 1.67), and can stand apart on it: counted from CH₄ and H₂, it puts a C atom 0.67 eV higher, against at most 0.13 on the pure metals without spin.", "method": "Plane-wave PAW DFT in our DFT code. rev-vdW-DF2 made the structures and vibrations, from starts that learned potentials proposed, and r²SCAN+rVV10, optB88-vdW and RPBE are single points on those structures. optB88-vdW is close kin to rev-vdW-DF2, so their agreement shows little, and RPBE has no dispersion, so it binds large fragments too weakly. A star marks what is adsorbed. Each fragment is alone in its cell on a clean face, where a film that grows is crowded and rough. Energies are electronic, with no zero-point energy unless they say so. The slab is Co64, with its lowest 32 atoms held, in a cell of 0.85 nm² by 22.5 Å, with a dipole correction. Its k-mesh is 2×2 shifted for structures and 3×3 shifted for energies, which are extrapolated from a Gaussian smearing of 0.2 eV. Each energy had a search for lower electronic states. rev-vdW-DF2's also tested for a magnet, and the other methods have spin only where it found one. Wavenumbers are with the slab held still, so by the reduced mass the stretch of a bond to one of its atoms is too low, by up to about half where that atom is much the lighter. Reactants and products are each at their lowest found, and apart, from runs that aren't among those timed here. Atoms count as bonded within 1.22 times the sum of their covalent radii plus 0.1 Å, and hollows of different stacking aren't told apart.", "search": "The learned potential PET-MAD began 18 scans and 40 guesses with the bonds half made, and refined the lowest, which it also tried at 24 other places. Another learned potential climbed from 32 copies of the lowest tops. DFT tried 3 of the lowest paths, and a lower one may exist. Moves between sites and conformers are taken to be faster than the step. One calculator jumped between all these structures, which is the likely cause of any warning on its trajectory's energy.", "known_errors": ["Against 15 barriers of small molecules on Ru, Rh, Ir and NiAl, derived from measurements (three are those of functionals that match molecular beams, one of them RPBE), the mean absolute error was 0.41 eV (46% of the mean size) in rev-vdW-DF2, 0.50 (55%) in r²SCAN+rVV10, 0.35 (39%) in optB88-vdW and 0.16 (18%) in RPBE. On average rev-vdW-DF2 put the 7 from the gas 0.56 eV (77%) too low, the 5 splittings on the surface 0.29 eV (31%) too low and the 3 recombinations 0.28 eV (22%) too high. In rev-vdW-DF2, 29 differences between them of over 0.2 eV (0.87 on average) were 58% off, and 86% had the right sign. So rev-vdW-DF2 missed our pass mark (0.2 eV and 25%, with differences under 50% off and 85% right in sign). RPBE met it. Trends between faces are barely tested. No measured case had a halogen, a precursor or a large ligand, or was on Mo or a silicide.", "A random 162 steps were searched again on PET-MAD alone, about three times as hard and from another seed. In rev-vdW-DF2 its top was over 0.1 eV lower (about 14% of a typical barrier) in 24, and that much higher in 11. Only 10 of the lower ones were converged saddles that lead to the products, and those were at most 0.5 eV lower.", "As a test of the program alone, VASP made r²SCAN+rVV10 single points on the same structures for 1099 steps of smaller fragments without spin. Its barriers differed from our DFT code's by a mean 0.004 eV (0.6% of their mean size), and by at most 0.03."], "outcome": "The top is a saddle that was converged on DFT's forces, with a negative curvature along its mode. DFT relaxations from its two sides gave the structures before and after it. Those could stop at 0.05 eV/Å, so either may be a shelf and no true minimum.", "top_above_the_reactants_eV": {"rev-vdW-DF2": 0.77, "r²SCAN+rVV10": 1.04, "optB88-vdW": 0.87, "RPBE": 0.95, "range": "0.27 eV, 30% of their mean size (0.27 eV without RPBE)"}, "reaction_energy_eV": {"rev-vdW-DF2": -0.21, "r²SCAN+rVV10": -0.08, "optB88-vdW": -0.07, "RPBE": 0.03, "range": "0.24 eV, of values near zero (0.14 eV without RPBE)", "signs": "too near zero to tell"}, "rates": {"about": "By transition-state theory, at kT/h over the highest in free energy of the top and the two sides, with no tunnelling, diffusion or count of equivalent paths. Where two fragments meet, a constant is per site, and is to be multiplied by both coverages. The adsorbate's atoms vibrate harmonically on a rigid slab, with imaginary modes and those under 50 cm⁻¹ raised to that, which understates the entropy of what is loosely bound.", "°C": [200, 300, 400], "forward": {"rev-vdW-DF2_zero_point_change_to_the_top_eV": -0.17, "rev-vdW-DF2_prefactor_over_the_top_at_300_°C_per_s": "4.4e+12", "log10_rate_constant_per_s": {"rev-vdW-DF2": [6.2, 7.3, 8.2], "r²SCAN+rVV10": [3.3, 5.0, 6.2], "optB88-vdW": [5.1, 6.4, 7.4], "RPBE": [4.2, 5.7, 6.8], "range": [2.9, 2.3, 2.0], "range_without_RPBE": [2.9, 2.3, 2.0]}}, "backward": {"rev-vdW-DF2_zero_point_change_to_the_top_eV": 0.02, "rev-vdW-DF2_prefactor_over_the_top_at_300_°C_per_s": "1.1e+13", "log10_rate_constant_per_s": {"rev-vdW-DF2": [2.3, 4.3, 5.6], "r²SCAN+rVV10": [0.9, 3.0, 4.6], "optB88-vdW": [2.8, 4.6, 5.9], "RPBE": [3.0, 4.8, 6.1], "range": [2.1, 1.8, 1.5], "range_without_RPBE": [1.9, 1.6, 1.3]}}}, "in_rev-vdW-DF2": {"apart": {"CH3N(CH3)CH(O)CHN(CH3)CH3*": "N to 1 Co (×2); C to 1 Co; O to 1 Co", "CH3N(CH2)CHCH(O)N(CH3)CH3*": "C to 3 Co; N to 1 Co (×2); C to 1 Co; O to 1 Co", "H*": "H to 3 Co"}, "along_the_path": {"before": {"eV_against_the_top_on_the_structures_mesh": -0.74, "parting_C6–H8_Å": 1.1, "bonded": "N to 1 Co (×2); C to 1 Co; O to 1 Co"}, "top": {"eV_against_the_top_on_the_structures_mesh": 0.0, "parting_C6–H8_Å": 1.5, "bonded": "N to 1 Co (×2); C to 1 Co (×2); H to 1 Co; O to 1 Co"}, "after": {"eV_against_the_top_on_the_structures_mesh": -0.84, "parting_C6–H8_Å": 2.8, "bonded": "N to 1 Co (×2); C to 2 Co; H to 3 Co; C to 1 Co; O to 1 Co"}}, "at_the_top": {"bonds_to_the_slab_Å": {"N5–Co(s)": [2.08], "C6–Co(s)": [2.09], "H8–Co(s)": [1.52], "C10–Co(s)": [2.0], "O14–Co(s)": [1.9], "N15–Co(s)": [2.15]}, "own_bonds_Å": {"C1–N5": 1.49, "N5–C6": 1.48, "N5–C10": 1.49, "C10–C12": 1.53, "C12–O14": 1.37, "C12–N15": 1.52, "N15–C16": 1.48, "N15–C20": 1.48}, "bader_charge_e": -0.88, "bader_charges_e": {"C1": 0.27, "N5": -0.93, "C6": 0.14, "C10": 0.1, "C12": 0.83, "O14": -1.07, "N15": -0.91, "C16": 0.28, "C20": 0.28}, "work_function_eV": {"clean": 5.21, "with_it": 3.64}, "d_band_centre_of_the_bonded_atoms_when_clean_eV": -1.39, "moment_of_the_cell_μB": {"clean": 106.89, "with_it": 105.25}, "largest_move_of_a_slab_atom_Å": 0.14, "wavenumbers_cm-1": "968i 82 93 115 161 179 186 207 245 259 284 298 318 326 337 379 398 411 450 467 526 545 584 690 788 793 855 896 913 933 996 1007 1053 1065 1091 1103 1124 1145 1159 1198 1201 1210 1277 1287 1327 1367 1372 1394 1410 1412 1421 1426 1433 1444 1449 1897 2724 2823 2870 2876 2889 2898 2925 2965 2971 2996 3002 3015 3044", "structure_Å": "C1 0.00 0.00 3.15; H2 -0.99 0.46 3.04; H3 -0.09 -1.09 3.07; H4 0.44 0.28 4.12; N5 0.85 0.50 2.03; C6 0.93 1.97 2.08; H7 1.49 2.28 2.99; H8 1.97 2.79 1.38; H9 -0.08 2.40 2.17; C10 2.25 -0.02 1.98; H11 2.89 0.67 2.55; C12 2.37 -1.45 2.51; H13 2.24 -1.47 3.62; O14 1.47 -2.31 1.94; N15 3.79 -1.95 2.27; C16 3.90 -3.29 2.90; H17 3.80 -3.20 4.00; H18 3.11 -3.95 2.52; H19 4.89 -3.71 2.66; C20 4.79 -1.08 2.91; H21 5.78 -1.54 2.80; H22 4.56 -0.95 3.99; H23 4.83 -0.10 2.42; Co(s) 0.20 0.12 0.10; Co(s) 1.38 2.30 0.07; Co(s) 2.69 0.10 0.03; Co(s) 1.39 -2.11 0.05; Co(s) 3.94 -2.04 0.13"}}, "run_times": ["a search for a fragment's poses with the learned potential PET-MAD (87 atoms): 682 s on 16 vCPUs (AMD EPYC).", "a search for a step's saddles with the learned potential PET-MAD (87 atoms): 1,704 s on 16 vCPUs (AMD EPYC).", "rev-vdW-DF2 search for a saddle and its ends in our DFT code, with the learned potential PET-MAD choosing the steps, 2 runs (87 atoms): 854 to 1,843 s each on 16 vCPUs (AMD EPYC, Intel Xeon).", "rev-vdW-DF2 relaxation of a slab in our DFT code (64 atoms): 82 s on 16 vCPUs (Intel Xeon).", "rev-vdW-DF2 single point on a slab in our DFT code, with a search for lower electronic states, 3 runs (64 to 87 atoms): 138 to 294 s each on 16 vCPUs (AMD EPYC, Intel Xeon).", "r²SCAN+rVV10 single point on a slab in our DFT code, with a search for lower electronic states, 2 runs (64 to 87 atoms): 241 to 504 s each on 16 vCPUs (AMD EPYC, Intel Xeon).", "optB88-vdW single point on a slab in our DFT code, with a search for lower electronic states, 2 runs (64 to 87 atoms): 277 to 317 s each on 16 vCPUs (Intel Xeon).", "RPBE single point on a slab in our DFT code, with a search for lower electronic states, 2 runs (64 to 87 atoms): 124 to 162 s each on 16 vCPUs (AMD EPYC, Intel Xeon).", "searches for saddles and their ends with a learned potential, and not DFT (87 atoms): 13 s on one shared H100.", "rev-vdW-DF2 force constants of an adsorbate by finite differences in our DFT code, 4 runs (87 atoms): 690 to 1,173 s each on 16 vCPUs (AMD EPYC, Intel Xeon)."]}